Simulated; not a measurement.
{"material": "amorphous Y₀.₇Ga₀.₃O₁.₅ on InAs", "family": "amorphous insulators on silicon, germanium and other cubic channels", "design": {"channel": "InAs", "host": "Y", "guest": "Ga", "share": 0.3, "nitrogen": 0}, "what": "one periodic stack of amorphous Y₀.₇Ga₀.₃O₁.₅ and InAs(001), with two interfaces", "formula": "Ga18In48Y42As40O102", "method": "A stack is periodic, with two abrupt interfaces on InAs(001), and has no native oxide, interlayer, hydrogen or fixed charge. Both of the channel's faces end in In. The insulator has just enough extra anions to take the electrons of the faces' cut bonds. The insulator was melted and quenched between the faces by the learned potential PET-MAD, with every mass set to 25 u, under restraints that keep the channel whole, its back bonds free of anions, the anions apart and the film unpolarised. Then r²SCAN relaxed it for up to about eight steps at one k-point, with the channel's inner planes held, and lined up the two sides by the potentials at their atoms. The insulator's edges are medians over 6 cells of the glass alone, which PET-MAD quenched and r²SCAN relaxed. They are from PBE0 with 1/ε∞ of exact exchange, in one snapshot of PET-MAD's zero-point and 300 K vibrations. The channel's edges are HSE06's at r²SCAN's lattice, with the valence edge raised as spin–orbit coupling raises r²SCAN's. The code is our DFT code, but for the channel's lattice and spin–orbit shift and the glass's ε∞, which are VASP's.", "check_against_measurements": {"summary": "This method failed its check, against internal photoemission from one group on 12 channels and photoemission from seven groups on silicon. Between channels, a change in the insulator's conduction edge over the channel's valence edge was 0.68 eV off (root mean square), where 0.5 was allowed and predicting no change gives 0.70. A change of insulator was 0.69 eV off for electrons, against 0.64, and 0.87 for holes, against 0.92. Without silica, both were about twice as far off as predicting no change. Against internal photoemission, the conduction edges of insulators other than silica lay 0.5 eV too low on silicon, on average, and 0.5 eV too high on germanium. Barriers for holes were 0.7 eV too high on average, and Al₂O₃'s and HfO₂'s on silicon 0.9 to 2.3 eV too high. Nine of the alloy channels weren't compared, SiGe among them. The channel's gap, which the barrier for electrons subtracts, is unchecked, as are the density, the permittivity and the bonds.", "properties": {}}, "caveats": ["The potential feels no long-range field, and it sets where the ions near the interface end up, and so the interface's dipole. Melting eight pairs again in r²SCAN moved their mean barriers by up to 0.7 eV, and the standard errors leave that out.", "A stack has a gap if r²SCAN gives it over 0.3 eV at its one k-point. The others are averaged in, and the mean is unsound if they are the majority.", "By our own rule, a cell is partly crystallised if its cations' strongest Bragg peak is over half a perfect crystal's. Glassy ones have 0.15 to 0.4 of it, and some lie between.", "The hybrid's gaps of these glasses can miss those of real films by about 2 eV either way. Silica's is 9.9 eV against a measured 8.9 (Afanas'ev and Stesmans, 2000)."], "this_stack": {"electron_barrier_ev": 2.884, "hole_barrier_ev": 2.413, "r2scan_gap_at_one_k_point_ev": 1.216}, "mean_of_all_stacks": {"electron_barrier_ev": 2.841, "hole_barrier_ev": 2.455, "percent_with_a_gap": 100.0}, "partly_crystallised": false, "strongest_bragg_peak_of_the_cations": 0.25, "mean_atom_of_the_channel_faces": {"bonds_to_insulator_anions": 2.375, "bonds_to_insulator_cations": 0.312, "bonds_along_the_face": 0.0, "share_with_under_four_bonds": 0.0}, "largest_force_left_ev_angstrom": 0.575, "quench_ps": 13.8, "structure_from_learned_potential": {"lattice_angstrom": [[12.219, 0.0, 0.0], [0.0, 12.219, 0.0], [0.0, 0.0, 33.463]], "sites_fractional": [["In", 0.01, 0.0153, 0.4575], ["In", 0.2383, 0.2271, 0.4677], ["In", 0.0128, 0.5119, 0.46], ["In", 0.2748, 0.759, 0.4646], ["In", 0.5022, 0.0086, 0.4609], ["In", 0.7576, 0.27, 0.4496], ["In", 0.5065, 0.511, 0.4551], ["In", 0.7275, 0.7251, 0.4525], ["As", 0.1363, 0.3772, 0.4134], ["As", 0.3722, 0.1272, 0.4143], ["As", 0.1301, 0.8729, 0.4166], ["As", 0.3765, 0.6326, 0.4117], ["As", 0.6189, 0.3809, 0.4061], ["As", 0.8728, 0.123, 0.4112], ["As", 0.6163, 0.8743, 0.4125], ["As", 0.8793, 0.6238, 0.4106], ["In", 0.0066, 0.256, 0.3664], ["In", 0.249, 0.9989, 0.3667], ["In", 0.0035, 0.7541, 0.3663], ["In", 0.2523, 0.5018, 0.3658], ["In", 0.4949, 0.2479, 0.3646], ["In", 0.7457, 0.9956, 0.3658], ["In", 0.4994, 0.7511, 0.3643], ["In", 0.7534, 0.5029, 0.3636], ["As", 0.125, 0.125, 0.3195], ["As", 0.375, 0.375, 0.3195], ["As", 0.125, 0.625, 0.3195], ["As", 0.375, 0.875, 0.3195], ["As", 0.625, 0.125, 0.3195], ["As", 0.875, 0.375, 0.3195], ["As", 0.625, 0.625, 0.3195], ["As", 0.875, 0.875, 0.3195], ["In", 0.0, 0.0, 0.2739], ["In", 0.25, 0.25, 0.2739], ["In", 0.0, 0.5, 0.2739], ["In", 0.25, 0.75, 0.2739], ["In", 0.5, 0.0, 0.2739], ["In", 0.75, 0.25, 0.2739], ["In", 0.5, 0.5, 0.2739], ["In", 0.75, 0.75, 0.2739], ["As", 0.125, 0.375, 0.2282], ["As", 0.375, 0.125, 0.2282], ["As", 0.125, 0.875, 0.2282], ["As", 0.375, 0.625, 0.2282], ["As", 0.625, 0.375, 0.2282], ["As", 0.875, 0.125, 0.2282], ["As", 0.625, 0.875, 0.2282], ["As", 0.875, 0.625, 0.2282], ["In", 0.0, 0.25, 0.1826], ["In", 0.25, 0.0, 0.1826], ["In", 0.0, 0.75, 0.1826], ["In", 0.25, 0.5, 0.1826], ["In", 0.5, 0.25, 0.1826], ["In", 0.75, 0.0, 0.1826], ["In", 0.5, 0.75, 0.1826], ["In", 0.75, 0.5, 0.1826], ["As", 0.125, 0.125, 0.1369], ["As", 0.375, 0.375, 0.1369], ["As", 0.125, 0.625, 0.1369], ["As", 0.375, 0.875, 0.1369], ["As", 0.625, 0.125, 0.1369], ["As", 0.875, 0.375, 0.1369], ["As", 0.625, 0.625, 0.1369], ["As", 0.875, 0.875, 0.1369], ["In", 0.0145, 0.9866, 0.0917], ["In", 0.2513, 0.2545, 0.0866], ["In", 0.0062, 0.499, 0.0904], ["In", 0.2438, 0.7581, 0.0884], ["In", 0.4982, 0.0039, 0.0868], ["In", 0.7331, 0.2654, 0.0958], ["In", 0.4916, 0.5049, 0.0902], ["In", 0.743, 0.7605, 0.0906], ["As", 0.1281, 0.3875, 0.0364], ["As", 0.3796, 0.1357, 0.0365], ["As", 0.1179, 0.8705, 0.0372], ["As", 0.3665, 0.6279, 0.0407], ["As", 0.6192, 0.3811, 0.0457], ["As", 0.8722, 0.1309, 0.0626], ["As", 0.6345, 0.8873, 0.0378], ["As", 0.8773, 0.6346, 0.05], ["In", 0.9589, 0.2667, 0.0129], ["In", 0.2616, 0.9916, 0.9943], ["In", 0.957, 0.7343, 0.9877], ["In", 0.2161, 0.5533, 0.9865], ["In", 0.5277, 0.251, 0.9918], ["In", 0.7562, 0.0611, 0.0033], ["In", 0.4989, 0.7524, 0.9975], ["In", 0.7628, 0.5039, 0.0057], ["Y", 0.0962, 0.098, 0.5506], ["O", 0.9717, 0.2277, 0.5487], ["Y", 0.7794, 0.133, 0.835], ["O", 0.0957, 0.5238, 0.576], ["O", 0.7932, 0.9402, 0.831], ["O", 0.3902, 0.8862, 0.9787], ["Ga", 0.862, 0.2752, 0.5827], ["O", 0.424, 0.0709, 0.9103], ["Y", 0.6893, 0.8692, 0.684], ["O", 0.0971, 0.8852, 0.6517], ["O", 0.3661, 0.5055, 0.5837], ["Y", 0.6632, 0.6215, 0.7565], ["Y", 0.7224, 0.4243, 0.8576], ["O", 0.8547, 0.4229, 0.5668], ["O", 0.4911, 0.8449, 0.8506], ["O", 0.2919, 0.4553, 0.6784], ["O", 0.2815, 0.7092, 0.8211], ["Y", 0.2395, 0.4111, 0.5454], ["O", 0.4411, 0.5652, 0.8702], ["Y", 0.1247, 0.4668, 0.6465], ["Y", 0.0011, 0.3135, 0.8514], ["Ga", 0.3128, 0.0164, 0.7756], ["Ga", 0.9843, 0.1853, 0.7494], ["Ga", 0.9998, 0.2961, 0.501], ["Y", 0.2014, 0.7704, 0.6226], ["Ga", 0.9397, 0.5378, 0.5864], ["Y", 0.266, 0.0746, 0.8781], ["Y", 0.5473, 0.3679, 0.699], ["Y", 0.8437, 0.4151, 0.6781], ["O", 0.684, 0.3417, 0.6464], ["O", 0.652, 0.546, 0.8995], ["O", 0.6728, 0.3185, 0.501], ["Y", 0.514, 0.2005, 0.7944], ["O", 0.8514, 0.7842, 0.6607], ["O", 0.1045, 0.6732, 0.8804], ["Ga", 0.7149, 0.654, 0.9335], ["O", 0.3353, 0.4581, 0.8081], ["O", 0.5304, 0.0971, 0.5962], ["O", 0.9584, 0.8577, 0.9447], ["Y", 0.2449, 0.5616, 0.8678], ["O", 0.546, 0.3409, 0.8387], ["O", 0.3814, 0.7675, 0.6399], ["O", 0.6515, 0.5861, 0.4786], ["Y", 0.9268, 0.9433, 0.6334], ["O", 0.9475, 0.5131, 0.6395], ["Ga", 0.1153, 0.6376, 0.5373], ["O", 0.9743, 0.7748, 0.8112], ["Ga", 0.3955, 0.9613, 0.5341], ["O", 0.0113, 0.5079, 0.8013], ["Ga", 0.9217, 0.6284, 0.8029], ["O", 0.8801, 0.3977, 0.8937], ["O", 0.898, 0.0811, 0.7745], ["O", 0.0996, 0.7626, 0.5675], ["O", 0.1337, 0.6449, 0.6576], ["O", 0.5089, 0.4808, 0.6445], ["O", 0.4825, 0.5448, 0.7242], ["O", 0.8533, 0.6628, 0.5791], ["O", 0.8586, 0.6246, 0.9484], ["O", 0.436, 0.0953, 0.5125], ["O", 0.8865, 0.3764, 0.4769], ["O", 0.1577, 0.6467, 0.7445], ["O", 0.9971, 0.4863, 0.7114], ["Y", 0.9995, 0.0388, 0.9225], ["Y", 0.8814, 0.8909, 0.7729], ["Y", 0.5921, 0.6863, 0.8574], ["O", 0.4666, 0.3014, 0.5659], ["O", 0.1733, 0.0253, 0.9396], ["Y", 0.3054, 0.5352, 0.7438], ["Y", 0.7648, 0.111, 0.7242], ["O", 0.6992, 0.2527, 0.8825], ["Y", 0.0093, 0.6784, 0.703], ["O", 0.787, 0.0309, 0.663], ["O", 0.0257, 0.8514, 0.7344], ["O", 0.638, 0.599, 0.9783], ["Y", 0.4599, 0.8957, 0.9193], ["O", 0.0334, 0.9163, 0.8774], ["O", 0.0942, 0.6539, 0.9623], ["O", 0.2453, 0.3384, 0.606], ["O", 0.5512, 0.9763, 0.6676], ["O", 0.2038, 0.3905, 0.7497], ["Y", 0.5229, 0.2097, 0.8889], ["O", 0.6175, 0.1856, 0.6971], ["Y", 0.1486, 0.7854, 0.783], ["Y", 0.9366, 0.8011, 0.5373], ["O", 0.4657, 0.0307, 0.7658], ["Ga", 0.0197, 0.193, 0.6531], ["O", 0.8497, 0.6619, 0.7546], ["O", 0.8622, 0.6207, 0.8543], ["O", 0.7832, 0.8098, 0.5019], ["O", 0.2974, 0.8609, 0.8958], ["O", 0.8962, 0.2698, 0.6369], ["O", 0.2353, 0.2238, 0.5328], ["O", 0.6908, 0.2037, 0.7761], ["Y", 0.5874, 0.1881, 0.5356], ["Y", 0.6091, 0.926, 0.8038], ["O", 0.3666, 0.8919, 0.4859], ["O", 0.7149, 0.7716, 0.8985], ["O", 0.8315, 0.3323, 0.8153], ["O", 0.0733, 0.1696, 0.4802], ["O", 0.28, 0.9601, 0.8251], ["Y", 0.4598, 0.0942, 0.7019], ["O", 0.4991, 0.3374, 0.9389], ["Y", 0.1324, 0.8096, 0.9177], ["Y", 0.666, 0.1523, 0.6337], ["Y", 0.6932, 0.9217, 0.5384], ["O", 0.8677, 0.272, 0.7259], ["O", 0.7209, 0.9448, 0.7451], ["Y", 0.1519, 0.9808, 0.702], ["O", 0.632, 0.776, 0.6265], ["O", 0.0369, 0.0897, 0.6133], ["O", 0.6539, 0.7549, 0.8014], ["Y", 0.4773, 0.9037, 0.6145], ["O", 0.0147, 0.1076, 0.7017], ["O", 0.0187, 0.9635, 0.5165], ["Y", 0.8798, 0.814, 0.8699], ["O", 0.9116, 0.1624, 0.8826], ["O", 0.8487, 0.3687, 0.9827], ["Y", 0.4863, 0.5286, 0.9332], ["O", 0.6199, 0.4872, 0.5649], ["O", 0.1106, 0.4421, 0.8752], ["O", 0.5064, 0.7206, 0.9349], ["O", 0.6027, 0.0857, 0.8378], ["O", 0.7083, 0.433, 0.7326], ["Ga", 0.7691, 0.6986, 0.6244], ["O", 0.0462, 0.2866, 0.7823], ["O", 0.2305, 0.6348, 0.504], ["O", 0.2523, 0.9025, 0.7469], ["O", 0.6627, 0.162, 0.9666], ["O", 0.3024, 0.5409, 0.9338], ["O", 0.609, 0.5373, 0.8135], ["O", 0.904, 0.1335, 0.9687], ["O", 0.9848, 0.6287, 0.5075], ["O", 0.4161, 0.4495, 0.5025], ["Y", 0.9798, 0.5515, 0.9018], ["O", 0.7204, 0.5671, 0.6472], ["Ga", 0.7725, 0.3307, 0.7656], ["O", 0.6082, 0.7332, 0.7105], ["Y", 0.5087, 0.6554, 0.6665], ["Ga", 0.4753, 0.4706, 0.8282], ["O", 0.6486, 0.0482, 0.4971], ["O", 0.8426, 0.9076, 0.5781], ["O", 0.4351, 0.2693, 0.7388], ["Ga", 0.3413, 0.829, 0.8439], ["O", 0.4171, 0.2724, 0.6545], ["O", 0.7387, 0.1932, 0.5754], ["Y", 0.2663, 0.2681, 0.7016], ["Y", 0.8126, 0.2574, 0.9312], ["Ga", 0.4777, 0.4484, 0.5523], ["O", 0.1005, 0.4067, 0.5026], ["O", 0.3169, 0.9894, 0.5806], ["Y", 0.7468, 0.4715, 0.5166], ["Ga", 0.0571, 0.4329, 0.7574], ["O", 0.3764, 0.192, 0.8386], ["O", 0.15, 0.2014, 0.8556], ["O", 0.5225, 0.8864, 0.5519], ["Y", 0.3632, 0.1816, 0.5953], ["O", 0.2906, 0.0897, 0.6788], ["Y", 0.2407, 0.2771, 0.8061], ["Ga", 0.3694, 0.4144, 0.6311], ["O", 0.2401, 0.1432, 0.7599], ["O", 0.1084, 0.2978, 0.6727], ["Ga", 0.6437, 0.463, 0.6182]]}, "structure_after_r2scan": {"lattice_angstrom": [[12.219, 0.0, 0.0], [0.0, 12.219, 0.0], [0.0, 0.0, 33.463]], "sites_fractional": [["In", 0.0153, 0.9984, 0.4579], ["In", 0.2138, 0.2452, 0.4562], ["In", 0.0255, 0.5049, 0.4659], ["In", 0.2714, 0.7469, 0.4635], ["In", 0.4957, 0.9975, 0.4607], ["In", 0.7221, 0.2067, 0.4578], ["In", 0.5169, 0.5011, 0.4559], ["In", 0.7308, 0.7224, 0.4574], ["As", 0.1203, 0.3848, 0.4074], ["As", 0.3694, 0.1297, 0.4161], ["As", 0.1369, 0.8666, 0.4146], ["As", 0.3831, 0.6233, 0.4126], ["As", 0.6286, 0.3617, 0.4103], ["As", 0.8744, 0.1128, 0.4137], ["As", 0.6178, 0.8682, 0.4143], ["As", 0.8847, 0.6211, 0.4157], ["In", 0.995, 0.2485, 0.3661], ["In", 0.2508, 0.0004, 0.3669], ["In", 0.0004, 0.7493, 0.3674], ["In", 0.2546, 0.5039, 0.3652], ["In", 0.4952, 0.2487, 0.3655], ["In", 0.7451, 0.9928, 0.3667], ["In", 0.4985, 0.749, 0.3651], ["In", 0.7546, 0.4991, 0.3677], ["As", 0.125, 0.125, 0.3195], ["As", 0.375, 0.375, 0.3195], ["As", 0.125, 0.625, 0.3195], ["As", 0.375, 0.875, 0.3195], ["As", 0.625, 0.125, 0.3195], ["As", 0.875, 0.375, 0.3195], ["As", 0.625, 0.625, 0.3195], ["As", 0.875, 0.875, 0.3195], ["In", 0.0, 0.0, 0.2739], ["In", 0.25, 0.25, 0.2739], ["In", 0.0, 0.5, 0.2739], ["In", 0.25, 0.75, 0.2739], ["In", 0.5, 0.0, 0.2739], ["In", 0.75, 0.25, 0.2739], ["In", 0.5, 0.5, 0.2739], ["In", 0.75, 0.75, 0.2739], ["As", 0.125, 0.375, 0.2282], ["As", 0.375, 0.125, 0.2282], ["As", 0.125, 0.875, 0.2282], ["As", 0.375, 0.625, 0.2282], ["As", 0.625, 0.375, 0.2282], ["As", 0.875, 0.125, 0.2282], ["As", 0.625, 0.875, 0.2282], ["As", 0.875, 0.625, 0.2282], ["In", 0.0, 0.25, 0.1826], ["In", 0.25, 0.0, 0.1826], ["In", 0.0, 0.75, 0.1826], ["In", 0.25, 0.5, 0.1826], ["In", 0.5, 0.25, 0.1826], ["In", 0.75, 0.0, 0.1826], ["In", 0.5, 0.75, 0.1826], ["In", 0.75, 0.5, 0.1826], ["As", 0.125, 0.125, 0.1369], ["As", 0.375, 0.375, 0.1369], ["As", 0.125, 0.625, 0.1369], ["As", 0.375, 0.875, 0.1369], ["As", 0.625, 0.125, 0.1369], ["As", 0.875, 0.375, 0.1369], ["As", 0.625, 0.625, 0.1369], ["As", 0.875, 0.875, 0.1369], ["In", 0.0172, 0.9836, 0.0917], ["In", 0.2544, 0.2505, 0.0865], ["In", 0.0093, 0.4949, 0.0904], ["In", 0.2463, 0.755, 0.0875], ["In", 0.5005, 0.0008, 0.0862], ["In", 0.7343, 0.2641, 0.0952], ["In", 0.4948, 0.5015, 0.0895], ["In", 0.7444, 0.7583, 0.0904], ["As", 0.13, 0.3808, 0.0365], ["As", 0.3831, 0.1314, 0.036], ["As", 0.1189, 0.8672, 0.0369], ["As", 0.3693, 0.6229, 0.0408], ["As", 0.6247, 0.3806, 0.0442], ["As", 0.8711, 0.1242, 0.0642], ["As", 0.6366, 0.8821, 0.0368], ["As", 0.8807, 0.6311, 0.0515], ["In", 0.9612, 0.2557, 0.0145], ["In", 0.268, 0.9836, 0.9937], ["In", 0.9619, 0.7251, 0.9884], ["In", 0.2213, 0.5441, 0.9869], ["In", 0.5347, 0.2446, 0.9916], ["In", 0.761, 0.0537, 0.0039], ["In", 0.5056, 0.7405, 0.9962], ["In", 0.7739, 0.5002, 0.0043], ["Y", 0.0881, 0.076, 0.5533], ["O", 0.9667, 0.2081, 0.5483], ["Y", 0.7873, 0.1218, 0.8358], ["O", 0.1121, 0.4901, 0.576], ["O", 0.802, 0.9286, 0.8329], ["O", 0.3924, 0.8746, 0.978], ["Ga", 0.854, 0.2513, 0.5815], ["O", 0.4248, 0.06, 0.9093], ["Y", 0.6941, 0.8547, 0.688], ["O", 0.1058, 0.8734, 0.6524], ["O", 0.3625, 0.488, 0.5866], ["Y", 0.678, 0.6086, 0.7599], ["Y", 0.7261, 0.409, 0.8585], ["O", 0.8429, 0.3996, 0.5682], ["O", 0.4968, 0.832, 0.8508], ["O", 0.2979, 0.4527, 0.6813], ["O", 0.2894, 0.6941, 0.82], ["Y", 0.2472, 0.3587, 0.5552], ["O", 0.4462, 0.5498, 0.8708], ["Y", 0.1258, 0.4599, 0.6475], ["Y", 0.0087, 0.3035, 0.851], ["Ga", 0.3217, 0.002, 0.7734], ["Ga", 0.9903, 0.1728, 0.7492], ["Ga", 0.0047, 0.2777, 0.5018], ["Y", 0.2142, 0.7614, 0.623], ["Ga", 0.9401, 0.5167, 0.5804], ["Y", 0.268, 0.0597, 0.8753], ["Y", 0.5516, 0.3577, 0.7018], ["Y", 0.8499, 0.3994, 0.6763], ["O", 0.6844, 0.3269, 0.6468], ["O", 0.6586, 0.5325, 0.901], ["O", 0.6675, 0.2993, 0.5058], ["Y", 0.5212, 0.1849, 0.794], ["O", 0.8584, 0.7699, 0.6654], ["O", 0.1136, 0.6594, 0.882], ["Ga", 0.7215, 0.6411, 0.9344], ["O", 0.3385, 0.4414, 0.8094], ["O", 0.5248, 0.0981, 0.6027], ["O", 0.9606, 0.8403, 0.9422], ["Y", 0.2495, 0.5463, 0.8684], ["O", 0.5487, 0.3254, 0.8391], ["O", 0.3922, 0.7503, 0.6425], ["O", 0.6596, 0.5783, 0.4802], ["Y", 0.9325, 0.93, 0.6382], ["O", 0.9531, 0.4777, 0.6331], ["Ga", 0.1241, 0.6085, 0.5409], ["O", 0.9907, 0.7665, 0.8126], ["Ga", 0.4111, 0.9362, 0.537], ["O", 0.0184, 0.4942, 0.801], ["Ga", 0.9377, 0.6205, 0.8048], ["O", 0.885, 0.3868, 0.894], ["O", 0.9048, 0.0707, 0.7762], ["O", 0.1151, 0.7391, 0.5672], ["O", 0.1321, 0.6374, 0.6563], ["O", 0.5166, 0.4739, 0.6468], ["O", 0.4871, 0.5298, 0.7278], ["O", 0.8599, 0.6515, 0.5845], ["O", 0.8616, 0.6042, 0.9523], ["O", 0.4402, 0.0708, 0.5143], ["O", 0.9048, 0.3744, 0.4821], ["O", 0.1649, 0.6408, 0.7449], ["O", 0.9993, 0.483, 0.7104], ["Y", 0.0057, 0.0273, 0.923], ["Y", 0.8921, 0.8795, 0.7749], ["Y", 0.5973, 0.6732, 0.8595], ["O", 0.4364, 0.2896, 0.5645], ["O", 0.179, 0.013, 0.9392], ["Y", 0.3101, 0.5247, 0.7464], ["Y", 0.7707, 0.0973, 0.7262], ["O", 0.7048, 0.2392, 0.8833], ["Y", 0.0173, 0.6748, 0.7047], ["O", 0.7886, 0.014, 0.6661], ["O", 0.0363, 0.8487, 0.7357], ["O", 0.6402, 0.5945, 0.9793], ["Y", 0.462, 0.8862, 0.9188], ["O", 0.0446, 0.9076, 0.878], ["O", 0.1005, 0.6469, 0.964], ["O", 0.2491, 0.3182, 0.62], ["O", 0.5546, 0.9598, 0.6702], ["O", 0.2066, 0.3802, 0.7486], ["Y", 0.5275, 0.1963, 0.8886], ["O", 0.6216, 0.172, 0.6999], ["Y", 0.1614, 0.7818, 0.7821], ["Y", 0.9404, 0.7805, 0.5419], ["O", 0.4729, 0.0192, 0.7648], ["Ga", 0.0151, 0.1811, 0.6544], ["O", 0.8618, 0.6589, 0.7578], ["O", 0.8768, 0.614, 0.8562], ["O", 0.7931, 0.8138, 0.5045], ["O", 0.3014, 0.8517, 0.8939], ["O", 0.8828, 0.2401, 0.6366], ["O", 0.229, 0.179, 0.5535], ["O", 0.6986, 0.1927, 0.7777], ["Y", 0.566, 0.1786, 0.5416], ["Y", 0.6204, 0.9116, 0.8057], ["O", 0.3775, 0.8636, 0.4896], ["O", 0.7239, 0.7578, 0.8999], ["O", 0.8379, 0.3208, 0.8163], ["O", 0.0795, 0.152, 0.48], ["O", 0.2809, 0.9407, 0.8215], ["Y", 0.4631, 0.0871, 0.701], ["O", 0.5049, 0.327, 0.9381], ["Y", 0.1399, 0.7988, 0.9178], ["Y", 0.6733, 0.1413, 0.6364], ["Y", 0.7241, 0.9487, 0.5375], ["O", 0.8732, 0.2593, 0.7263], ["O", 0.729, 0.932, 0.7482], ["Y", 0.161, 0.9762, 0.7008], ["O", 0.639, 0.7554, 0.6323], ["O", 0.0394, 0.0743, 0.6165], ["O", 0.6656, 0.741, 0.8051], ["Y", 0.4965, 0.8804, 0.6161], ["O", 0.0145, 0.0912, 0.702], ["O", 0.0161, 0.94, 0.5157], ["Y", 0.8889, 0.8031, 0.8715], ["O", 0.9197, 0.1525, 0.8837], ["O", 0.8544, 0.3578, 0.9836], ["Y", 0.49, 0.5163, 0.9337], ["O", 0.6194, 0.4661, 0.5661], ["O", 0.1139, 0.4298, 0.8776], ["O", 0.5069, 0.71, 0.9333], ["O", 0.6104, 0.0722, 0.8388], ["O", 0.7163, 0.4227, 0.7342], ["Ga", 0.7771, 0.6812, 0.6293], ["O", 0.052, 0.2753, 0.7813], ["O", 0.1823, 0.6176, 0.4906], ["O", 0.2669, 0.8907, 0.7419], ["O", 0.6677, 0.154, 0.9673], ["O", 0.3069, 0.5278, 0.9344], ["O", 0.6152, 0.5233, 0.8155], ["O", 0.9082, 0.12, 0.9696], ["O", 0.9734, 0.5819, 0.5236], ["O", 0.4238, 0.4516, 0.5032], ["Y", 0.986, 0.5391, 0.9034], ["O", 0.733, 0.5465, 0.6503], ["Ga", 0.7807, 0.3194, 0.7662], ["O", 0.6156, 0.7189, 0.7158], ["Y", 0.5122, 0.642, 0.6722], ["Ga", 0.4799, 0.456, 0.8285], ["O", 0.6552, 0.0679, 0.49], ["O", 0.8588, 0.8995, 0.5807], ["O", 0.4342, 0.2587, 0.7414], ["Ga", 0.3481, 0.814, 0.8429], ["O", 0.4291, 0.2681, 0.6594], ["O", 0.7378, 0.1534, 0.5735], ["Y", 0.2667, 0.2663, 0.6976], ["Y", 0.8199, 0.2466, 0.9315], ["Ga", 0.4748, 0.4388, 0.5536], ["O", 0.1374, 0.3565, 0.5007], ["O", 0.339, 0.9402, 0.5852], ["Y", 0.7509, 0.4489, 0.5147], ["Ga", 0.0594, 0.4216, 0.7556], ["O", 0.3795, 0.1702, 0.8353], ["O", 0.1574, 0.1902, 0.8525], ["O", 0.5595, 0.898, 0.5532], ["Y", 0.349, 0.1531, 0.606], ["O", 0.2963, 0.0881, 0.6706], ["Y", 0.2482, 0.2605, 0.8018], ["Ga", 0.3773, 0.4067, 0.635], ["O", 0.2422, 0.1231, 0.7547], ["O", 0.0939, 0.2899, 0.677], ["Ga", 0.6492, 0.4518, 0.6193]]}, "definitions": "The barrier for holes is the channel's valence edge less the insulator's, and that for electrons is the insulator's conduction edge less the channel's. By our own rule, the glass's valence edge passes over one filled level for every 20 anions, which in oxides usually puts it 0.2 to 0.7 eV under the highest, and with nitrogen can put it further. Its conduction edge passes over up to as many empty levels that are spread over fewer than ten atoms.", "run_times": ["r²SCAN and HSE06 on the channel's crystal in our DFT code (8 atoms): 52 s on 16 vCPUs (AMD EPYC).", "melt, quench and vibrations of the glass with PET-MAD, 6 runs (100 atoms): 1,458 to 2,044 s each on 4 vCPUs (AMD EPYC).", "r²SCAN relaxation of the glass in our DFT code, 6 runs (100 atoms): 153 to 437 s each on 16 vCPUs (AMD EPYC, Intel Xeon).", "levels of the glass in our DFT code, once with HSE06 and twice with dielectric-dependent PBE0, 6 runs (100 atoms): 248 to 917 s each on 16 vCPUs (AMD EPYC, Intel Xeon).", "melt and quench of the insulator on the channel with PET-MAD, 10 runs (250 atoms): 782 to 4,488 s each on 16 vCPUs (AMD EPYC, Intel Xeon).", "r²SCAN relaxation of the stack in our DFT code, 10 runs (250 atoms): 292 to 782 s each on 16 vCPUs (AMD EPYC, Intel Xeon)."]}